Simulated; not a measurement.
{"property": "capture of carriers at a defect's level", "host": "wurtzite GaN", "formula": "GaN", "space_group": "P6_3mc", "defect": "Si on a site of N", "symbol": "Si_N", "level": "(+2/+1)", "method": "Every value is calculated by DFT, and not measured, in our plane-wave PAW DFT code. Each is under its method's name: the screened hybrid HSE06; DD-r²SCAN, which is r²SCAN with a share of 1/ε∞ = 0.184 of unscreened exact exchange; the middle-range hybrid HISS; or plain r²SCAN, whose gap is too narrow. The cell has 156 sites, on r²SCAN's lattice, with one mean-value k-point and smooth cutoffs centred on 480 eV (HSE06 and HISS) and 510 eV (DD-r²SCAN and r²SCAN). Each charge's start came from a search of many sites, shapes and spins in r²SCAN and HSE06. HSE06 relaxed those starts. To find two states that a downhill path joins, one charge's structure is then given the other charge and relaxed. Each method relaxed both states at those spins, and followed each along the line through the minima, with closed shells kept unpolarised. Lower electronic states were searched for at both minima's structures, and not at the other points. The points take a looser SCF tolerance than the default, which moved a test's energy by under 0.2 meV. Where the carrier leaves its orbital on the defect, the difference of the two curves is extended as a straight line. Levels have Kumagai and Oba's correction (Phys. Rev. B 89, 195205), and count from that method's own band edges. The ions beyond the cell are added, as a second vibration that a point charge displaces, to the relaxation energies, Huang–Rhys factors, light, barriers and cross-sections. Cross-sections follow Alkauskas, Yan and Van de Walle (Phys. Rev. B 90, 075202), on each method's anharmonic curves. All take HSE06's electron–phonon coupling with the bands within 26 meV of the edge, uncorrected for the cell's charge, and a point charge's Sommerfeld factor at HSE06's harmonic mean mass. That analysis is by our own code. There is no spin–orbit coupling, dispersion term, vibrational entropy or narrowing of the gap by vibrations.", "lab_check": {"result": "This kind missed most of the marks that were set before it was compared with measurements. Only its levels passed. The figures are HSE06's, mostly for Si, Ge and GaN, and no gate oxide or silicon nitride was checked.", "levels": "Passed in HSE06 and DD-r²SCAN, and missed in the other two. 55 of 57 were found, and missed by 0.13 eV on average (10% of the gap), and by up to 0.67. DD-r²SCAN's missed by 0.13, HISS's by 0.18 and r²SCAN's by 0.28. Differences within a host missed by 0.14 eV, which is 90% of their mean size, though those over 0.2 eV had the right sign in 93% of pairs. The only three in oxides (Ga₂O₃ and ZnO) were all about 0.4 eV too shallow (34 to 71% of their depth). HSE06's gaps of GaN and AlN are 8% too narrow, and the other hybrids' 5 to 16% too wide. Oxides' gaps may be further off.", "relaxation_energies": "Missed. 20 were too large by 0.17 eV on average (53% of the measured mean), as an offset and not a factor, and the other hybrids' were larger still. In GaN about 0.07 eV of that comes from how the measured ones are defined. Changes within a host were good to 28%, and those over 0.1 eV had the right sign in 96% of pairs. Ten phonon energies were 37% too low, largely as they leave out the ions beyond the cell.", "light": "Missed. All 16 energies were too low, by 0.45 eV on average (17%; DD-r²SCAN's missed by 12% and HISS's by 11%) and by up to 1.3 in ZnO, though changes over 0.2 eV within a host all had the right sign. Ten widths in GaN were within 11% on average, but their order was unreliable.", "cross_sections": "Missed badly. 30 of 44 got a value. The 16 that release under three times their relaxation energy were off by a median factor of 10, and by up to 10⁵. The other 14 were off by a median factor of about 6,000, and by up to 10¹⁰ or more, nearly all too low, as were all 7 at attractive centres.", "barriers": "Missed. The cross-sections' own had a value for only 11, which missed by 0.02 eV on average, or as much as their size. Of the 16 classical barriers on the curves, 8 were under 0.1 eV, and the rest were 0.12 to 2.3 eV. So a high barrier or a small cross-section here doesn't show that the real capture is slow."}, "known_error": "A random sample, of 69 levels of 25 defects, was repeated in HSE06 in a cell about twice as large, at one k-point. In gaps over 2 eV the levels moved by 0.3% of the gap on average, the relaxation energies by 1.5% of their mean and the barriers by 5% of theirs. In narrower gaps those were 1.3%, 7% and 27%, the last mostly in a few cases. Cross-sections typically moved under twofold, but at worst by over 10⁵ (in Ge). By the later, fuller set of those repeats, about one in nine distances between the minima, and one in seven Huang–Rhys factors, moved by 10% or more. Searching 26 crossings in all coordinates changed their barriers by about 20% of their mean, and lowered 5 by over 0.1 eV. In a small cell, VASP's HSE06 repeated 172 sums of the two relaxation energies to 0.3% of their mean in the wider gaps, and to 0.5% in the narrower. In one more it ended in another electronic state, and was 55% higher. A barrier that rests on an extended curve is rough. Searching 47 defects again, with three times the random moves, found a state that was over 0.1 eV lower at 5 of their 154 stable charges (3%), all in oxides.", "definitions": "Q is the mass-weighted distance along the straight line from the higher charge's minimum (x = 0) to the lower's (x = 1). A charge's relaxation energy is its energy at the other's structure above its own minimum. Its phonon energy is from the cell's curvature along Q about that minimum, and its Huang–Rhys factor counts the phonons in its relaxation. A barrier on the curves is the least classical energy at which the two states meet, with the carrier at its band's edge. Tunnelling or a crossing off the line can make a real activation energy far lower, and a repulsive centre's field adds to it. Marcus's is (released − λ)²/4λ, for the mean relaxation energy λ, where the two are within twofold. A capture is inverted if it releases more than the final charge's relaxation energy. Light's energies are vertical ones, between the level and that band's edge. They're given where they lie in the gap and both charges keep the carrier on the defect, and don't show that it glows. A width is at half height, for a Gaussian. It takes one vibration along the line for all those in the cell, and so is narrower than they would give wherever soft and stiff ones both take part. A cross-section is for direct capture by many phonons alone, into one final structure, and is the coefficient over √(3kT/m), with the density-of-states mass. It leaves out capture through excited or hydrogen-like states, other vibrations, Auger capture and light, so a real one can be far larger. The carrier is taken to be in its band, though many oxides trap holes by themselves. A host's atom between the sites, with an empty site beside it, has sometimes just swung aside by about 1 Å, with its bonds whole. A small v is a vacancy.", "notes_with_values_in_HSE06_unless_they_name_another_method": ["Some of these results are doubtful; see the notes after them."], "band_gap_eV": {"HSE06": 3.21, "DD-r²SCAN": 3.69, "HISS": 4.06, "r²SCAN": 2.36}, "level_above_valence_band_eV": {"HSE06": 2.34, "DD-r²SCAN": 2.55, "HISS": 2.84, "r²SCAN": 1.77}, "distance_between_the_minima_u½Å": {"HSE06": 3.11, "DD-r²SCAN": 3.18, "HISS": 3.67, "r²SCAN": 2.74}, "longest_move_of_an_atom_Å": {"HSE06": 0.31, "DD-r²SCAN": 0.33, "HISS": 0.36, "r²SCAN": 0.28}, "part_of_each_relaxation_energy_from_ions_beyond_the_cell_eV": 0.14, "states": [{"charge": 2, "net_spin_μB": 1, "structure_in_HSE06": "One Ga lies between the sites, with 1 N at 2.03 Å, 1 Si at 2.16 Å and 3 Ga at 2.35 to 2.61 Å. One Si lies between the sites, with 3 N at 1.75 to 1.88 Å and 3 Ga at 2.16 to 2.56 Å. A 4-fold site of N is empty, 1.03 Å from the Ga and 2.29 Å from the Si. A 4-fold site of Ga is empty, 1.31 Å from the Ga and 1.17 Å from the Si. The two empty sites are 1.95 Å apart. Those two atoms are 2.16 Å apart.", "relaxation_energy_eV": {"HSE06": 0.67, "DD-r²SCAN": 0.69, "HISS": 0.78, "r²SCAN": 0.6}, "phonon_energy_meV": {"HSE06": 21, "DD-r²SCAN": 21, "HISS": 20, "r²SCAN": 23}, "Huang_Rhys_factor": {"HSE06": 26.0, "DD-r²SCAN": 27.0, "HISS": 33.0, "r²SCAN": 22.0}}, {"charge": 1, "net_spin_μB": 2, "structure_in_HSE06": "One Ga lies between the sites, with 1 N at 2.07 Å, 1 Si at 2.16 Å and 3 Ga at 2.35 to 2.58 Å. One Si lies between the sites, with 3 N at 1.76 to 1.90 Å and 4 Ga at 2.16 to 2.68 Å. A 4-fold site of N is empty, 1.11 Å from the Ga and 2.27 Å from the Si. A 4-fold site of Ga is empty, 1.27 Å from the Ga and 1.20 Å from the Si. The two empty sites are 1.95 Å apart. Those two atoms are 2.16 Å apart.", "relaxation_energy_eV": {"HSE06": 0.77, "DD-r²SCAN": 0.85, "HISS": 0.99, "r²SCAN": 0.68}, "phonon_energy_meV": {"HSE06": 24, "DD-r²SCAN": 25, "HISS": 24, "r²SCAN": 25}, "Huang_Rhys_factor": {"HSE06": 28.0, "DD-r²SCAN": 30.0, "HISS": 37.0, "r²SCAN": 23.0}}], "electron_capture": {"reaction": "Si_N(+2) + e⁻ → Si_N(+1)", "centre": "attractive", "energy_released_eV": {"HSE06": 0.88, "DD-r²SCAN": 1.14, "HISS": 1.22, "r²SCAN": 0.59}, "barrier_rests_on_an_extended_curve_in": "HSE06, DD-r²SCAN and HISS", "barrier_on_the_curves_eV": {"HSE06": 0.0, "DD-r²SCAN": 0.02, "HISS": 0.01, "r²SCAN": 0.0}, "Marcus's_barrier_eV": {"HSE06": 0.01, "DD-r²SCAN": 0.05, "HISS": 0.03, "r²SCAN": 0.0}, "emitted_light_eV": {"HSE06": 0.1, "DD-r²SCAN": 0.29, "HISS": 0.23}, "absorbed_light_that_frees_the_carrier_eV": {"HSE06": 1.54, "DD-r²SCAN": 1.83, "HISS": 2.0, "r²SCAN": 1.19}, "direct_multiphonon_cross_section_at_300_K_cm²": {"HSE06": 7e-14, "DD-r²SCAN": 4.3e-14, "HISS": 7e-14, "r²SCAN": 5.1e-14}, "its_range_among_the_hybrids_in_decades": 0.2, "in_HSE06": {"coupling_eV_per_u½Å": 0.021, "coupling_taken_at": "Si_N(+1)", "Sommerfeld_factor_at_300_K": 15.0, "coefficient_at_300_K_cm³_per_s": 1.8e-06, "cross_section_cm²": {"150 K": 1.5e-13, "450 K": 4.2e-14}, "its_activation_energy_near_300_K_eV": -0.03}}, "hole_capture": {"reaction": "Si_N(+1) + h⁺ → Si_N(+2)", "centre": "repulsive", "energy_released_eV": {"HSE06": 2.34, "DD-r²SCAN": 2.55, "HISS": 2.84, "r²SCAN": 1.77}, "barrier_on_the_curves_eV": {"HISS": "over 2.5"}, "Marcus's_barrier_eV": {"HSE06": 0.91, "DD-r²SCAN": 1.03, "HISS": 1.08, "r²SCAN": 0.5}, "emitted_light_eV": {"HSE06": 1.67, "DD-r²SCAN": 1.86, "HISS": 2.06, "r²SCAN": 1.17}, "its_width_at_0_K_eV": {"HSE06": 0.35, "DD-r²SCAN": 0.36, "HISS": 0.36, "r²SCAN": 0.35}, "absorbed_light_that_frees_the_carrier_eV": {"HSE06": 3.11, "DD-r²SCAN": 3.4, "HISS": 3.83}, "doubts_on_the_cross_section": "In HSE06 the capture releases over three times its relaxation energy, where one vibration gives far too little, and other routes usually take over.", "direct_multiphonon_cross_section_at_300_K_cm²": {"HSE06": "under 1e-24", "DD-r²SCAN": "under 1e-24", "HISS": "under 1e-24", "r²SCAN": "under 1e-24"}, "in_HSE06": {"coupling_eV_per_u½Å": 0.0022, "coupling_taken_at": "Si_N(+2)", "Sommerfeld_factor_at_300_K": 0.0056}}, "agreement_between_methods": {"the_level_lies": {"in the gap's upper half": "HSE06, DD-r²SCAN, HISS and r²SCAN"}, "the_lower_barrier_on_the_curves_is": {"the electron's": "HSE06, DD-r²SCAN, HISS and r²SCAN"}, "the_electron's_capture_is": {"inverted": "HSE06, DD-r²SCAN and HISS", "not inverted": "r²SCAN"}, "the_hole's_capture_is": {"inverted": "HSE06, DD-r²SCAN, HISS and r²SCAN"}, "range_of_λ_among_the_hybrids_as_percent_of_its_mean": 21}, "atoms_in_HSE06": {"orbital_that_takes_the_carrier": "By Löwdin's projections at x = 0.5 and one k-point, which can make like atoms differ, it has 33% on Ga4 (mostly p), 12% on Ga1 (mostly s), 10% on N4 (mostly p), 5% on N5 (mostly p) and 5% on N6 (mostly p), and 5% on the half of the atoms that is furthest from the defect.", "bonds_and_near_distances_that_change_most_Å_from_+2_to_+1": ["Ga3–Ga4 3.57 → 3.26", "Ga2–Ga4 3.56 → 3.25", "Ga1–Ga4 3.10 → 2.90", "N3–Ga4 1.952 → 2.134", "Ga5–N3 2.343 → 2.172", "Si1–Ga4 2.816 → 2.682", "N6–Ga4 1.878 → 1.945", "N5–Ga4 1.878 → 1.944", "Ga6–N6 1.994 → 1.947"], "columns": "atom | place at x = 0, in Å from the defect's middle | move to x = 1, in Å | moments at x = 0 and 1, in μB | Bader charges likewise", "nearest_atoms": ["Si1 | 0.00 -1.09 -0.72 | 0.00 0.03 -0.04 | 0.03 0.07 | 2.18 2.15", "Ga1 | 0.00 0.61 0.61 | 0.00 -0.05 0.05 | 0.29 0.40 | 0.21 0.20", "N1 | -1.59 -1.77 -0.45 | 0.00 0.01 -0.03 | 0.01 0.03 | -1.94 -1.94", "N2 | 1.58 -1.77 -0.44 | 0.00 0.01 -0.03 | 0.01 0.03 | -1.94 -1.94", "N3 | 0.00 -0.81 -2.59 | 0.00 -0.03 -0.06 | 0.00 0.05 | -1.92 -1.93", "N4 | -0.01 -0.48 2.33 | 0.00 -0.04 0.10 | 0.01 0.11 | -1.63 -1.64", "Ga2 | -1.73 2.20 0.48 | 0.04 -0.02 -0.02 | 0.13 0.15 | 1.30 1.28", "Ga3 | 1.73 2.20 0.50 | -0.04 -0.02 -0.02 | 0.13 0.15 | 1.30 1.28", "Ga4 | 0.00 1.14 -2.44 | 0.00 0.10 0.29 | 0.01 0.31 | 1.61 1.20", "N5 | 1.59 2.06 -2.83 | 0.01 0.02 -0.04 | 0.00 0.07 | -1.66 -1.67", "N6 | -1.59 2.05 -2.83 | -0.01 0.02 -0.04 | 0.00 0.07 | -1.66 -1.67", "Ga5 | 0.00 -0.73 -4.93 | 0.00 0.03 0.11 | 0.00 0.00 | 1.66 1.68", "Ga6 | -1.62 2.09 -4.82 | 0.02 -0.01 0.01 | 0.00 0.01 | 1.69 1.69"]}, "curves_in_HSE06": {"columns": "x | Q in u½Å | the cell's energy in eV above its own minimum, of Si_N(+2) | of Si_N(+1). Brackets mark a point that the curve leaves out, as one charge's electrons are changing their state there or before it, and a dash one that wasn't obtained.", "points": ["-2.25 | -7.01 | 2.603 | –", "-1.64 | -5.09 | 1.392 | –", "-1.06 | -3.31 | 0.596 | –", "-0.51 | -1.60 | 0.140 | (1.122)", "0.00 | 0.00 | 0.000 | 0.630", "0.25 | 0.78 | 0.033 | 0.362", "0.50 | 1.56 | 0.133 | 0.162", "0.75 | 2.33 | 0.297 | 0.041", "1.00 | 3.11 | 0.524 | 0.000", "1.46 | 4.55 | 1.101 | 0.138", "1.97 | 6.12 | 1.943 | 0.590", "2.50 | 7.79 | 3.068 | 1.389", "3.08 | 9.58 | 4.559 | 2.608"]}, "host_crystal": {"primitive_cell_Å": ["3.1839 0.0000 0.0000", "-1.5920 2.7574 0.0000", "0.0000 0.0000 5.1846"], "supercell_matrix": [[3, -1, 1], [-2, -3, 2], [1, -2, -2]], "nearest_image_Å": 12.6, "means_over_directions_in_r²SCAN": {"optical_permittivity": 5.43, "static_permittivity": 9.95, "mean_longitudinal_optical_phonon_meV": 91}, "masses_of_one_band_and_valley_in_HSE06": {"electron": {"density_of_states": 0.2, "harmonic_mean": 0.2}, "hole": {"density_of_states": 1.4, "harmonic_mean": 0.51}}}, "notes_on_the_results": {"notes_with_values_in_HSE06_unless_they_name_another_method": ["In Si_N(+2), Si has left its site.", "Si_N(+2) is never the lowest charge (a negative U), by at least 0.36 eV: +5 and 0 are equal at 1.23 eV from the valence band's edge.", "The search for starts, in HSE06 or r²SCAN, met a state well under its own lowest Si_N(+2), at this charge or another, in which the host had rearranged further or another defect had formed. That state wasn't taken as a start.", "This Si_N(+1) lies 1.45 eV above the lowest that was found at that charge, and so is metastable. The level between the two charges' lowest states is at 0.89 eV from the valence band's edge.", "In Si_N(+1), Si has left its site.", "Si_N(+1) is never the lowest charge (a negative U), by at least 0.02 eV: +5 and 0 are equal at 1.23 eV from the valence band's edge.", "The search for starts, in HSE06 or r²SCAN, met a state well under its own lowest Si_N(+1), at this charge or another, in which the host had rearranged further or another defect had formed. That state wasn't taken as a start.", "At the other charge's structure Si_N(+1) has a lower electronic state than the one whose values are given: by 0.43 eV in r²SCAN (net spin 0 μB).", "In HISS the bound on the hole's barrier holds only on this straight line. Two parabolas with the mean relaxation energy would cross at under half that height, so a bent path may be far lower."]}, "run_times": ["HSE06 relaxation and search for lower electronic states in our DFT code, 4 runs (156 atoms): 25 to 59 s each on one H100.", "HSE06 in our DFT code: both charges' relaxations, the points of both curves, and the searches for lower electronic states (156 atoms): 218 s on one H100.", "HSE06 relaxation of the perfect supercell, and band edges in the primitive cell, in our DFT code (156 atoms): 19 s on one H200.", "HSE06 electron–phonon couplings with the band edges in our DFT code (156 atoms): 146 s on one H100.", "DD-r²SCAN in our DFT code: both charges' relaxations, the points of both curves, and the searches for lower electronic states (156 atoms): 243 s on one H100.", "DD-r²SCAN relaxation of the perfect supercell, and band edges in the primitive cell, in our DFT code (156 atoms): 17 s on one H200.", "HISS in our DFT code: both charges' relaxations, the points of both curves, and the searches for lower electronic states (156 atoms): 229 s on one H100.", "HISS relaxation of the perfect supercell, and band edges in the primitive cell, in our DFT code (156 atoms): 28 s on one H200.", "r²SCAN in our DFT code: both charges' relaxations, the points of both curves, and the searches for lower electronic states (156 atoms): 1,393 s on 32 vCPUs (AMD EPYC 9755).", "r²SCAN relaxation of the perfect supercell, and band edges in the primitive cell, in our DFT code (156 atoms): 12 s on one H200."]}